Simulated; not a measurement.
{"series": "A molecule breaks one of a surface atom's bonds (the etchant: H₂O; the surface: Si(110), with one H on each top Si atom; the site: 1; the bond: to *Si (a back bond); the atom's end groups: (OH)₃; the atom's bonds to the solid: 1; the earlier steps: 2 × H₂O)", "what_changes": "the proton's relay", "about": "These values are gathered from the members' own records, and the series may have further members that aren't given here. A pair of members is compared in the methods that have both. The methods disagree on it if two put it in opposite orders, each by more than any stated margin, and it's otherwise too close to tell if one is within that margin. Signs are counted likewise. A percentage is null where the mean size is within the margin. Agreement between methods doesn't show that they're right.", "quantities": [{"quantity": "the barrier from the lowest earlier minimum on the surface to the saddle, in eV", "methods_and_checks": ["Plane-wave PAW DFT on slabs in VASP 6.6.1, with no zero-point terms. A learned potential proposed the structures, r²SCAN+rVV10 converged them, and any other method is a single point on those. Where 17 saddles from the same search were set against experiments, mostly for small molecules on silicon and metals, r²SCAN+rVV10's energy from the gas was off by 0.38 eV on average (70% of their mean size), and too low in 16. Against seven measured activation energies of eliminations from silanes, halodisilanes and germanes in the gas, r²SCAN+rVV10 with zero-point terms was off by 0.18 eV on average (8%), and missed our mark on the changes between like reactions (0.28 eV off, or about 100% of their mean size). On those molecules ωB97M-V (7%) and CCSD(T) (5%) met our marks. The highest step of one atom's removal didn't predict the measured activation energies of eight whole etches of Si and SiO₂, and missed our mark. Three of those, all by halogens or their atoms, had a stage for which no path to a stable product was found, and the other five were off by 0.8 eV on average (about 80%). These checks, and any counts of repeated searches, are from calculations in our DFT code, another code. The quickest 26 of 28 steps that were searched afresh in both codes had the same sort of outcome, though in one a search found only a part of the path. Their r²SCAN+rVV10 barriers and other energies differed by a mean 0.018 eV (under 2%), and by at most 0.05 eV but for two reaction energies (0.13 and 0.28 eV), whose searches probably found different products. The other 2 weren't compared. RPBE has no dispersion term, so can put a state that dispersion binds, as it does a large adsorbed molecule, far too high. The methods' agreement is therefore also counted without it. A value “on a cluster” is a hybrid's on the slab, corrected to the named method on a cluster that is cut from it, and so isn't independent of that hybrid's."], "members": [{"member": "H₂O", "note": "Its own record lists a doubt. On its path the second molecule reacts by itself, and relays no proton, and the first only takes its place afterwards. Earlier steps left its group in a pit, and the value includes the relief of any strain there. ", "r²SCAN+rVV10": 1.28, "CCSD(T) on a cluster": 1.42, "HSE06-D3(BJ)": 1.33, "rev-vdW-DF2": 1.31, "RPBE": 1.39, "ωB97M-V on a cluster": 1.34}, {"member": "NH₃", "note": "Only a later part of the step has a saddle. Earlier steps left its group in a pit, and the value includes the relief of any strain there."}, {"member": "none", "note": "Earlier steps left its group in a pit, and the value includes the relief of any strain there.", "r²SCAN+rVV10": 1.14, "CCSD(T) on a cluster": 1.23, "HSE06-D3(BJ)": 1.16, "rev-vdW-DF2": 1.15, "RPBE": 1.25, "ωB97M-V on a cluster": 1.17}], "agreement": {"margin": 0.03, "all methods but CCSD(T) on a cluster and RPBE and ωB97M-V on a cluster": {"on_each_member's_sign": {"agree": 2, "disagree": 0}, "on_each_pair's_order": {"agree": 1, "disagree": 0}}, "all methods": {"on_each_member's_sign": {"agree": 2, "disagree": 0}, "on_each_pair's_order": {"agree": 1, "disagree": 0}}, "HSE06-D3(BJ) against r²SCAN+rVV10": {"on_each_member's_sign": {"agree": 2, "disagree": 0}, "on_each_pair's_order": {"agree": 1, "disagree": 0}, "mean_difference": 0.035, "mean_absolute_difference_as_percent_of_the_mean_size": 2.9, "mean_absolute_difference_in_changes_between_members_as_percent_of_their_mean_size": 21.4}, "rev-vdW-DF2 against r²SCAN+rVV10": {"on_each_member's_sign": {"agree": 2, "disagree": 0}, "on_each_pair's_order": {"agree": 1, "disagree": 0}, "mean_difference": 0.02, "mean_absolute_difference_as_percent_of_the_mean_size": 1.7, "mean_absolute_difference_in_changes_between_members_as_percent_of_their_mean_size": 14.3}, "CCSD(T) on a cluster against r²SCAN+rVV10": {"on_each_member's_sign": {"agree": 2, "disagree": 0}, "on_each_pair's_order": {"agree": 1, "disagree": 0}, "mean_difference": 0.115, "mean_absolute_difference_as_percent_of_the_mean_size": 9.5, "mean_absolute_difference_in_changes_between_members_as_percent_of_their_mean_size": 35.7}, "RPBE against r²SCAN+rVV10": {"on_each_member's_sign": {"agree": 2, "disagree": 0}, "on_each_pair's_order": {"agree": 1, "disagree": 0}, "mean_difference": 0.11, "mean_absolute_difference_as_percent_of_the_mean_size": 9.1, "mean_absolute_difference_in_changes_between_members_as_percent_of_their_mean_size": 0.0}, "ωB97M-V on a cluster against r²SCAN+rVV10": {"on_each_member's_sign": {"agree": 2, "disagree": 0}, "on_each_pair's_order": {"agree": 1, "disagree": 0}, "mean_difference": 0.045, "mean_absolute_difference_as_percent_of_the_mean_size": 3.7, "mean_absolute_difference_in_changes_between_members_as_percent_of_their_mean_size": 21.4}}}, {"quantity": "the largest rise on the whole way from the reactants to the products, any desorption included, in eV", "methods_and_checks": ["Plane-wave PAW DFT on slabs in VASP 6.6.1, with no zero-point terms. A learned potential proposed the structures, r²SCAN+rVV10 converged them, and any other method is a single point on those. Where 17 saddles from the same search were set against experiments, mostly for small molecules on silicon and metals, r²SCAN+rVV10's energy from the gas was off by 0.38 eV on average (70% of their mean size), and too low in 16. Against seven measured activation energies of eliminations from silanes, halodisilanes and germanes in the gas, r²SCAN+rVV10 with zero-point terms was off by 0.18 eV on average (8%), and missed our mark on the changes between like reactions (0.28 eV off, or about 100% of their mean size). On those molecules ωB97M-V (7%) and CCSD(T) (5%) met our marks. The highest step of one atom's removal didn't predict the measured activation energies of eight whole etches of Si and SiO₂, and missed our mark. Three of those, all by halogens or their atoms, had a stage for which no path to a stable product was found, and the other five were off by 0.8 eV on average (about 80%). These checks, and any counts of repeated searches, are from calculations in our DFT code, another code. The quickest 26 of 28 steps that were searched afresh in both codes had the same sort of outcome, though in one a search found only a part of the path. Their r²SCAN+rVV10 barriers and other energies differed by a mean 0.018 eV (under 2%), and by at most 0.05 eV but for two reaction energies (0.13 and 0.28 eV), whose searches probably found different products. The other 2 weren't compared. RPBE has no dispersion term, so can put a state that dispersion binds, as it does a large adsorbed molecule, far too high. The methods' agreement is therefore also counted without it. A value “on a cluster” is a hybrid's on the slab, corrected to the named method on a cluster that is cut from it, and so isn't independent of that hybrid's."], "members": [{"member": "H₂O", "note": "Its own record lists a doubt. On its path the second molecule reacts by itself, and relays no proton, and the first only takes its place afterwards. Earlier steps left its group in a pit, and the value includes the relief of any strain there. ", "r²SCAN+rVV10": 1.28, "CCSD(T) on a cluster": 1.42, "HSE06-D3(BJ)": 1.33, "rev-vdW-DF2": 1.31, "RPBE": 1.39, "ωB97M-V on a cluster": 1.34}, {"member": "NH₃", "note": "Only a later part of the step has a saddle. Earlier steps left its group in a pit, and the value includes the relief of any strain there."}, {"member": "none", "note": "Earlier steps left its group in a pit, and the value includes the relief of any strain there.", "r²SCAN+rVV10": 1.14, "CCSD(T) on a cluster": 1.23, "HSE06-D3(BJ)": 1.16, "rev-vdW-DF2": 1.15, "RPBE": 1.25, "ωB97M-V on a cluster": 1.17}], "agreement": {"margin": 0.03, "all methods but CCSD(T) on a cluster and RPBE and ωB97M-V on a cluster": {"on_each_member's_sign": {"agree": 2, "disagree": 0}, "on_each_pair's_order": {"agree": 1, "disagree": 0}}, "all methods": {"on_each_member's_sign": {"agree": 2, "disagree": 0}, "on_each_pair's_order": {"agree": 1, "disagree": 0}}, "HSE06-D3(BJ) against r²SCAN+rVV10": {"on_each_member's_sign": {"agree": 2, "disagree": 0}, "on_each_pair's_order": {"agree": 1, "disagree": 0}, "mean_difference": 0.035, "mean_absolute_difference_as_percent_of_the_mean_size": 2.9, "mean_absolute_difference_in_changes_between_members_as_percent_of_their_mean_size": 21.4}, "rev-vdW-DF2 against r²SCAN+rVV10": {"on_each_member's_sign": {"agree": 2, "disagree": 0}, "on_each_pair's_order": {"agree": 1, "disagree": 0}, "mean_difference": 0.02, "mean_absolute_difference_as_percent_of_the_mean_size": 1.7, "mean_absolute_difference_in_changes_between_members_as_percent_of_their_mean_size": 14.3}, "CCSD(T) on a cluster against r²SCAN+rVV10": {"on_each_member's_sign": {"agree": 2, "disagree": 0}, "on_each_pair's_order": {"agree": 1, "disagree": 0}, "mean_difference": 0.115, "mean_absolute_difference_as_percent_of_the_mean_size": 9.5, "mean_absolute_difference_in_changes_between_members_as_percent_of_their_mean_size": 35.7}, "RPBE against r²SCAN+rVV10": {"on_each_member's_sign": {"agree": 2, "disagree": 0}, "on_each_pair's_order": {"agree": 1, "disagree": 0}, "mean_difference": 0.11, "mean_absolute_difference_as_percent_of_the_mean_size": 9.1, "mean_absolute_difference_in_changes_between_members_as_percent_of_their_mean_size": 0.0}, "ωB97M-V on a cluster against r²SCAN+rVV10": {"on_each_member's_sign": {"agree": 2, "disagree": 0}, "on_each_pair's_order": {"agree": 1, "disagree": 0}, "mean_difference": 0.045, "mean_absolute_difference_as_percent_of_the_mean_size": 3.7, "mean_absolute_difference_in_changes_between_members_as_percent_of_their_mean_size": 21.4}}}, {"quantity": "the saddle's energy from the gas, in eV", "methods_and_checks": ["Plane-wave PAW DFT on slabs in VASP 6.6.1, with no zero-point terms. A learned potential proposed the structures, r²SCAN+rVV10 converged them, and any other method is a single point on those. Where 17 saddles from the same search were set against experiments, mostly for small molecules on silicon and metals, r²SCAN+rVV10's energy from the gas was off by 0.38 eV on average (70% of their mean size), and too low in 16. Against seven measured activation energies of eliminations from silanes, halodisilanes and germanes in the gas, r²SCAN+rVV10 with zero-point terms was off by 0.18 eV on average (8%), and missed our mark on the changes between like reactions (0.28 eV off, or about 100% of their mean size). On those molecules ωB97M-V (7%) and CCSD(T) (5%) met our marks. The highest step of one atom's removal didn't predict the measured activation energies of eight whole etches of Si and SiO₂, and missed our mark. Three of those, all by halogens or their atoms, had a stage for which no path to a stable product was found, and the other five were off by 0.8 eV on average (about 80%). These checks, and any counts of repeated searches, are from calculations in our DFT code, another code. The quickest 26 of 28 steps that were searched afresh in both codes had the same sort of outcome, though in one a search found only a part of the path. Their r²SCAN+rVV10 barriers and other energies differed by a mean 0.018 eV (under 2%), and by at most 0.05 eV but for two reaction energies (0.13 and 0.28 eV), whose searches probably found different products. The other 2 weren't compared. RPBE has no dispersion term, so can put a state that dispersion binds, as it does a large adsorbed molecule, far too high. The methods' agreement is therefore also counted without it. A value “on a cluster” is a hybrid's on the slab, corrected to the named method on a cluster that is cut from it, and so isn't independent of that hybrid's."], "members": [{"member": "H₂O", "note": "Its own record lists a doubt. On its path the second molecule reacts by itself, and relays no proton, and the first only takes its place afterwards. Earlier steps left its group in a pit, and the value includes the relief of any strain there. ", "r²SCAN+rVV10": 0.22, "CCSD(T) on a cluster": 0.45, "HSE06-D3(BJ)": 0.34, "rev-vdW-DF2": 0.31, "RPBE": 0.94, "ωB97M-V on a cluster": 0.35}, {"member": "NH₃", "note": "Only a later part of the step has a saddle. Earlier steps left its group in a pit, and the value includes the relief of any strain there."}, {"member": "none", "note": "Earlier steps left its group in a pit, and the value includes the relief of any strain there.", "r²SCAN+rVV10": 0.63, "CCSD(T) on a cluster": 0.79, "HSE06-D3(BJ)": 0.69, "rev-vdW-DF2": 0.68, "RPBE": 1.07, "ωB97M-V on a cluster": 0.71}], "agreement": {"margin": 0.03, "all methods but CCSD(T) on a cluster and RPBE and ωB97M-V on a cluster": {"on_each_member's_sign": {"agree": 2, "disagree": 0}, "on_each_pair's_order": {"agree": 1, "disagree": 0}}, "all methods": {"on_each_member's_sign": {"agree": 2, "disagree": 0}, "on_each_pair's_order": {"agree": 1, "disagree": 0}}, "HSE06-D3(BJ) against r²SCAN+rVV10": {"on_each_member's_sign": {"agree": 2, "disagree": 0}, "on_each_pair's_order": {"agree": 1, "disagree": 0}, "mean_difference": 0.09, "mean_absolute_difference_as_percent_of_the_mean_size": 21.2, "mean_absolute_difference_in_changes_between_members_as_percent_of_their_mean_size": 14.6}, "rev-vdW-DF2 against r²SCAN+rVV10": {"on_each_member's_sign": {"agree": 2, "disagree": 0}, "on_each_pair's_order": {"agree": 1, "disagree": 0}, "mean_difference": 0.07, "mean_absolute_difference_as_percent_of_the_mean_size": 16.5, "mean_absolute_difference_in_changes_between_members_as_percent_of_their_mean_size": 9.8}, "CCSD(T) on a cluster against r²SCAN+rVV10": {"on_each_member's_sign": {"agree": 2, "disagree": 0}, "on_each_pair's_order": {"agree": 1, "disagree": 0}, "mean_difference": 0.195, "mean_absolute_difference_as_percent_of_the_mean_size": 45.9, "mean_absolute_difference_in_changes_between_members_as_percent_of_their_mean_size": 17.1}, "RPBE against r²SCAN+rVV10": {"on_each_member's_sign": {"agree": 2, "disagree": 0}, "on_each_pair's_order": {"agree": 1, "disagree": 0}, "mean_difference": 0.58, "mean_absolute_difference_as_percent_of_the_mean_size": 136.5, "mean_absolute_difference_in_changes_between_members_as_percent_of_their_mean_size": 68.3}, "ωB97M-V on a cluster against r²SCAN+rVV10": {"on_each_member's_sign": {"agree": 2, "disagree": 0}, "on_each_pair's_order": {"agree": 1, "disagree": 0}, "mean_difference": 0.105, "mean_absolute_difference_as_percent_of_the_mean_size": 24.7, "mean_absolute_difference_in_changes_between_members_as_percent_of_their_mean_size": 12.2}}}, {"quantity": "the adsorption energy, in eV", "methods_and_checks": ["Plane-wave PAW DFT on slabs in VASP 6.6.1, with no zero-point terms. A learned potential proposed the structures, r²SCAN+rVV10 converged them, and any other method is a single point on those. Where 17 saddles from the same search were set against experiments, mostly for small molecules on silicon and metals, r²SCAN+rVV10's energy from the gas was off by 0.38 eV on average (70% of their mean size), and too low in 16. Against seven measured activation energies of eliminations from silanes, halodisilanes and germanes in the gas, r²SCAN+rVV10 with zero-point terms was off by 0.18 eV on average (8%), and missed our mark on the changes between like reactions (0.28 eV off, or about 100% of their mean size). On those molecules ωB97M-V (7%) and CCSD(T) (5%) met our marks. The highest step of one atom's removal didn't predict the measured activation energies of eight whole etches of Si and SiO₂, and missed our mark. Three of those, all by halogens or their atoms, had a stage for which no path to a stable product was found, and the other five were off by 0.8 eV on average (about 80%). These checks, and any counts of repeated searches, are from calculations in our DFT code, another code. The quickest 26 of 28 steps that were searched afresh in both codes had the same sort of outcome, though in one a search found only a part of the path. Their r²SCAN+rVV10 barriers and other energies differed by a mean 0.018 eV (under 2%), and by at most 0.05 eV but for two reaction energies (0.13 and 0.28 eV), whose searches probably found different products. The other 2 weren't compared. RPBE has no dispersion term, so can put a state that dispersion binds, as it does a large adsorbed molecule, far too high. The methods' agreement is therefore also counted without it. A value “on a cluster” is a hybrid's on the slab, corrected to the named method on a cluster that is cut from it, and so isn't independent of that hybrid's."], "members": [{"member": "H₂O", "note": "Its own record lists a doubt. On its path the second molecule reacts by itself, and relays no proton, and the first only takes its place afterwards. Earlier steps left its group in a pit, and the value includes the relief of any strain there.", "r²SCAN+rVV10": -1.06, "CCSD(T) on a cluster": -0.9, "HSE06-D3(BJ)": -0.99, "rev-vdW-DF2": -1.01, "RPBE": -0.45, "ωB97M-V on a cluster": -0.95}, {"member": "NH₃", "note": "Its own record lists a doubt. Its path starts with one bond already parted, for which no saddle was located. Earlier steps left its group in a pit, and the value includes the relief of any strain there.", "r²SCAN+rVV10": -1.08, "CCSD(T) on a cluster": -0.93, "HSE06-D3(BJ)": -1.04, "rev-vdW-DF2": -1.05, "RPBE": -0.49, "ωB97M-V on a cluster": -0.96}, {"member": "none", "note": "Earlier steps left its group in a pit, and the value includes the relief of any strain there.", "r²SCAN+rVV10": -0.51, "CCSD(T) on a cluster": -0.44, "HSE06-D3(BJ)": -0.47, "rev-vdW-DF2": -0.47, "RPBE": -0.18, "ωB97M-V on a cluster": -0.46}], "agreement": {"margin": 0.03, "all methods but CCSD(T) on a cluster and RPBE and ωB97M-V on a cluster": {"on_each_member's_sign": {"agree": 3, "disagree": 0}, "on_each_pair's_order": {"agree": 2, "disagree": 0, "too_close_to_tell": 1}}, "all methods": {"on_each_member's_sign": {"agree": 3, "disagree": 0}, "on_each_pair's_order": {"agree": 2, "disagree": 0, "too_close_to_tell": 1}}, "HSE06-D3(BJ) against r²SCAN+rVV10": {"on_each_member's_sign": {"agree": 3, "disagree": 0}, "on_each_pair's_order": {"agree": 2, "disagree": 0, "too_close_to_tell": 1}, "mean_difference": 0.05, "mean_absolute_difference_as_percent_of_the_mean_size": 5.7, "mean_absolute_difference_in_changes_between_members_as_percent_of_their_mean_size": 5.3}, "rev-vdW-DF2 against r²SCAN+rVV10": {"on_each_member's_sign": {"agree": 3, "disagree": 0}, "on_each_pair's_order": {"agree": 2, "disagree": 0, "too_close_to_tell": 1}, "mean_difference": 0.04, "mean_absolute_difference_as_percent_of_the_mean_size": 4.5, "mean_absolute_difference_in_changes_between_members_as_percent_of_their_mean_size": 3.5}, "CCSD(T) on a cluster against r²SCAN+rVV10": {"on_each_member's_sign": {"agree": 3, "disagree": 0}, "on_each_pair's_order": {"agree": 2, "disagree": 0, "too_close_to_tell": 1}, "mean_difference": 0.127, "mean_absolute_difference_as_percent_of_the_mean_size": 14.3, "mean_absolute_difference_in_changes_between_members_as_percent_of_their_mean_size": 15.8}, "RPBE against r²SCAN+rVV10": {"on_each_member's_sign": {"agree": 3, "disagree": 0}, "on_each_pair's_order": {"agree": 2, "disagree": 0, "too_close_to_tell": 1}, "mean_difference": 0.51, "mean_absolute_difference_as_percent_of_the_mean_size": 57.7, "mean_absolute_difference_in_changes_between_members_as_percent_of_their_mean_size": 49.1}, "ωB97M-V on a cluster against r²SCAN+rVV10": {"on_each_member's_sign": {"agree": 3, "disagree": 0}, "on_each_pair's_order": {"agree": 2, "disagree": 0, "too_close_to_tell": 1}, "mean_difference": 0.0933, "mean_absolute_difference_as_percent_of_the_mean_size": 10.6, "mean_absolute_difference_in_changes_between_members_as_percent_of_their_mean_size": 12.3}}}, {"quantity": "the reaction energy, in eV", "methods_and_checks": ["Plane-wave PAW DFT on slabs in VASP 6.6.1, with no zero-point terms. A learned potential proposed the structures, r²SCAN+rVV10 converged them, and any other method is a single point on those. Where 17 saddles from the same search were set against experiments, mostly for small molecules on silicon and metals, r²SCAN+rVV10's energy from the gas was off by 0.38 eV on average (70% of their mean size), and too low in 16. Against seven measured activation energies of eliminations from silanes, halodisilanes and germanes in the gas, r²SCAN+rVV10 with zero-point terms was off by 0.18 eV on average (8%), and missed our mark on the changes between like reactions (0.28 eV off, or about 100% of their mean size). On those molecules ωB97M-V (7%) and CCSD(T) (5%) met our marks. The highest step of one atom's removal didn't predict the measured activation energies of eight whole etches of Si and SiO₂, and missed our mark. Three of those, all by halogens or their atoms, had a stage for which no path to a stable product was found, and the other five were off by 0.8 eV on average (about 80%). These checks, and any counts of repeated searches, are from calculations in our DFT code, another code. The quickest 26 of 28 steps that were searched afresh in both codes had the same sort of outcome, though in one a search found only a part of the path. Their r²SCAN+rVV10 barriers and other energies differed by a mean 0.018 eV (under 2%), and by at most 0.05 eV but for two reaction energies (0.13 and 0.28 eV), whose searches probably found different products. The other 2 weren't compared. RPBE has no dispersion term, so can put a state that dispersion binds, as it does a large adsorbed molecule, far too high. The methods' agreement is therefore also counted without it. A value “on a cluster” is a hybrid's on the slab, corrected to the named method on a cluster that is cut from it, and so isn't independent of that hybrid's. A relay comes back unchanged, so it can't change this energy. Any differences here only show which forms of the surface and the product each case's search found."], "members": [{"member": "H₂O", "note": "Its own record lists a doubt. On its path the second molecule reacts by itself, and relays no proton, and the first only takes its place afterwards. Earlier steps left its group in a pit, and the value includes the relief of any strain there.", "r²SCAN+rVV10": -2.49, "CCSD(T) on a cluster": -2.45, "HSE06-D3(BJ)": -2.23, "rev-vdW-DF2": -2.32, "RPBE": -3.36, "ωB97M-V on a cluster": -2.47}, {"member": "NH₃", "note": "Its own record lists a doubt. Earlier steps left its group in a pit, and the value includes the relief of any strain there.", "r²SCAN+rVV10": -2.49, "CCSD(T) on a cluster": -2.45, "HSE06-D3(BJ)": -2.23, "rev-vdW-DF2": -2.32, "RPBE": -3.36, "ωB97M-V on a cluster": -2.46}, {"member": "none", "note": "Earlier steps left its group in a pit, and the value includes the relief of any strain there.", "r²SCAN+rVV10": -2.49, "CCSD(T) on a cluster": -2.45, "HSE06-D3(BJ)": -2.23, "rev-vdW-DF2": -2.32, "RPBE": -3.36, "ωB97M-V on a cluster": -2.47}], "agreement": {"margin": 0.03, "all methods but CCSD(T) on a cluster and RPBE and ωB97M-V on a cluster": {"on_each_member's_sign": {"agree": 3, "disagree": 0}, "on_each_pair's_order": {"agree": 0, "disagree": 0, "too_close_to_tell": 3}}, "all methods": {"on_each_member's_sign": {"agree": 3, "disagree": 0}, "on_each_pair's_order": {"agree": 0, "disagree": 0, "too_close_to_tell": 3}}, "HSE06-D3(BJ) against r²SCAN+rVV10": {"on_each_member's_sign": {"agree": 3, "disagree": 0}, "on_each_pair's_order": {"agree": 0, "disagree": 0, "too_close_to_tell": 3}, "mean_difference": 0.26, "mean_absolute_difference_as_percent_of_the_mean_size": 10.4, "mean_absolute_difference_in_changes_between_members_as_percent_of_their_mean_size": null}, "rev-vdW-DF2 against r²SCAN+rVV10": {"on_each_member's_sign": {"agree": 3, "disagree": 0}, "on_each_pair's_order": {"agree": 0, "disagree": 0, "too_close_to_tell": 3}, "mean_difference": 0.17, "mean_absolute_difference_as_percent_of_the_mean_size": 6.8, "mean_absolute_difference_in_changes_between_members_as_percent_of_their_mean_size": null}, "CCSD(T) on a cluster against r²SCAN+rVV10": {"on_each_member's_sign": {"agree": 3, "disagree": 0}, "on_each_pair's_order": {"agree": 0, "disagree": 0, "too_close_to_tell": 3}, "mean_difference": 0.04, "mean_absolute_difference_as_percent_of_the_mean_size": 1.6, "mean_absolute_difference_in_changes_between_members_as_percent_of_their_mean_size": null}, "RPBE against r²SCAN+rVV10": {"on_each_member's_sign": {"agree": 3, "disagree": 0}, "on_each_pair's_order": {"agree": 0, "disagree": 0, "too_close_to_tell": 3}, "mean_difference": -0.87, "mean_absolute_difference_as_percent_of_the_mean_size": 34.9, "mean_absolute_difference_in_changes_between_members_as_percent_of_their_mean_size": null}, "ωB97M-V on a cluster against r²SCAN+rVV10": {"on_each_member's_sign": {"agree": 3, "disagree": 0}, "on_each_pair's_order": {"agree": 0, "disagree": 0, "too_close_to_tell": 3}, "mean_difference": 0.0233, "mean_absolute_difference_as_percent_of_the_mean_size": 0.9, "mean_absolute_difference_in_changes_between_members_as_percent_of_their_mean_size": null}}}]}